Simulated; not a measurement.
{"formula": "Y3Cu4Sn2Si2", "space_group": "Immm", "property": "Bader charges", "method": {"name": "r²SCAN, with Bader's analysis of the density", "program": "our DFT code", "known_error": "In our tests on over 100 crystals, our DFT code's and VASP's mean charges of an element differed by 0.01 e in the median, and by about 0.3 e at most, in perchlorates, where our DFT code's match a calculation with all the electrons."}, "notes": ["A Bader charge is not an oxidation state: in a salt it's usually smaller, and in an alloy it also counts how the atoms share the space.", "Our own script averages the atoms' charges, and gives any maximum of the density on a bond between two like atoms of a non-metal or metalloid to those atoms.", "Electrons between the atoms, as in an electride, count as an atom's unless the density has a maximum there.", "The values leave out spin–orbit coupling."], "structure": {"cell": {"a": 4.318, "b": 6.625, "c": 14.322}, "sites": [["Y", "2a", 0, 0, 0], ["Y", "4j", 0.5, 0, 0.3747], ["Cu", "8l", 0, 0.3122, 0.3471], ["Sn", "4i", 0, 0, 0.2181], ["Si", "4h", 0, 0.1816, 0.5]], "relaxed_in": "r²SCAN", "starting_structure": "a calculated one from the Open Quantum Materials Database"}, "values": {"mean_charges_e": {"Y": 1.66, "Cu": -0.45, "Sn": -0.57, "Si": -1.02}, "mean_basin_volumes_Å3": {"Y": 15.6, "Cu": 16.1, "Sn": 24.6, "Si": 22.2}}, "ground_state": {"method": "r²SCAN", "program": "our DFT code", "energy_above_hull_meV_per_atom": 17, "magnetic_order": "none"}, "run_times": {"this_property": ["Our DFT code, r²SCAN single point with Bader charges (11 atoms, 480 k-points): 12 s on 16 vCPUs (AMD EPYC)."]}}